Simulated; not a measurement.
{"fragment": "TiHI3", "formula": "TiHI3", "face": "Al₃Ti(110)", "about": "Part of a network of reactions for the thermal atomic layer deposition of Al3Ti on itself. The slab was cut from the crystal at rev-vdW-DF2's lattice (a = 3.833, c = 8.610 Å), and is 8.1 Å thick, with its lowest 57% of atoms held and Al outermost. In rev-vdW-DF2 it had the lowest surface energy of 23 endings of 9 low-index faces that aren't polar, each in its smallest cell, at chemical potentials midway between those of the film's equilibria with its two neighbouring solids. In rev-vdW-DF2's tests of this slab with Cl, CO and an adatom, a finer k-mesh than the energies' moved an energy of adsorption by up to 0.03 eV (1.9%), a wider cell (where the site was the same) by 0.007 eV (0.5%), and more held layers by 0.07 eV (4.5%), where the percentages are of those energies' mean size.", "method": "Plane-wave PAW DFT. rev-vdW-DF2 made the structures and vibrations, from starts that learned potentials proposed, and r²SCAN+rVV10, optB88-vdW and RPBE are single points on those structures. optB88-vdW is close kin to rev-vdW-DF2, so their agreement shows little, and RPBE has no dispersion, so it binds large fragments too weakly. A star marks what is adsorbed. Each fragment is alone in its cell on a clean face, where a film that grows is crowded and rough. Energies are electronic, with no zero-point energy unless they say so. The slab is Al66Ti18, with its lowest 48 atoms held, in a cell of 1.40 nm² by 25 Å, with a dipole correction. Its k-mesh is 2×2 shifted for structures and 3×3 shifted for energies, which are extrapolated from a Gaussian smearing of 0.2 eV. Each energy had a search for lower electronic states. rev-vdW-DF2's also tested for a magnet, and the other methods have spin only where it found one. Free molecules and solids were relaxed in rev-vdW-DF2 too, in cells and meshes of their own, and each method has one cutoff for them and the slab. Atoms count as bonded within 1.22 times the sum of their covalent radii plus 0.1 Å, and hollows of different stacking aren't told apart. Wavenumbers are with the slab held still, so by the reduced mass the stretch of a bond to one of its atoms is too low, by up to about half where that atom is much the lighter.", "search": "The learned potential PET-MAD relaxed 112 starts, which were made by docking it at random sites. It then tried 64 changes to the lowest. Another learned potential relaxed 144 more starts. DFT relaxed 5 of the proposed structures.", "known_errors": ["Against 9 binding energies of H, O and small molecules on Ru, Rh and Ir, derived from measurements, the mean absolute error was 0.33 eV (29% of the mean size) in rev-vdW-DF2, 0.49 (43%) in r²SCAN+rVV10, 0.33 (29%) in optB88-vdW and 0.29 (25%) in RPBE. In rev-vdW-DF2, all of them were too strong. RPBE's error is mostly that of NH₃ and two alkanes, which it binds too weakly or not at all. In rev-vdW-DF2, 7 differences between them of over 0.2 eV (0.61 on average) were 25% off, and 100% had the right sign. So rev-vdW-DF2 missed our pass mark (0.2 eV and 25%, with differences under 50% off and 85% right in sign). Trends between faces are barely tested. No measured case had a halogen, a precursor or a large ligand, or was on Mo or a compound.", "In all 26 whole reactions that were checked against tabulated enthalpies (of metal halides, carbonyls and RuO₄), all four methods put the way from the gaseous precursor to the film too far uphill, by a mean 1.6 to 1.9 eV a molecule (47% to 57% of the mean size). Their spread doesn't show this error, and how it's shared among the steps is unknown.", "A random 75 early fragments were searched again, about three times as hard and from another seed. In rev-vdW-DF2 that found a state over 0.1 eV lower (3% of a mean formation energy) in 6 of them, by at most 0.8 eV. The larger ones among them had had about 50 to 65 starts on PET-MAD, where later ones have 112."], "first_starts_that_became_something_else_on_PET-MAD": {"TiHI2* + I*": 3}, "formation_energy_eV": {"reaction": "Ti(solid) + 3 HI(g) → TiHI3* + H2(g)", "rev-vdW-DF2": -5.86, "r²SCAN+rVV10": -6.22, "optB88-vdW": -6.04, "RPBE": -4.66, "range": "1.56 eV, 27% of their mean size (0.36 eV without RPBE)", "signs": "agree"}, "in_rev-vdW-DF2": {"bonded": "Ti to 4 Al and 1 Ti; H to 1 Al; I to 1 Al (×3)", "bonds_to_the_slab_Å": {"Ti1–Ti(s)": [2.75], "Ti1–Al(s)": [2.81, 2.94, 3.0, 3.03], "H2–Al(s)": [1.73], "I3–Al(s)": [2.88], "I4–Al(s)": [2.73], "I5–Al(s)": [2.76]}, "own_bonds_Å": {"Ti1–H2": 1.84, "Ti1–I3": 2.76, "Ti1–I4": 2.87, "Ti1–I5": 2.81}, "bader_charge_e": -1.37, "bader_charges_e": {"Ti1": 1.11, "H2": -0.68, "I3": -0.57, "I4": -0.63, "I5": -0.6}, "work_function_eV": {"clean": 4.3, "with_it": 4.53}, "d_band_centre_of_the_bonded_atoms_when_clean_eV": 1.23, "largest_move_of_a_slab_atom_Å": 0.09, "poses_and_their_eV_above_it_on_the_structures_mesh": [["Ti to 4 Al and 1 Ti; H to 1 Al; I to 1 Al (×3)", 0.0], ["Ti to 5 Al; H to 1 Al; I to 1 Al (×3)", 0.38], ["Ti to 4 Al and 1 Ti; H to 1 Ti; I to 2 Al; I to 1 Al (×2)", 0.4]], "structure_Å": "Ti1 0.00 0.00 1.50; H2 1.22 -1.37 1.67; I3 2.08 1.38 2.67; I4 -1.78 1.87 2.76; I5 -1.47 -2.01 2.80; Ti(s) -0.07 0.10 -1.25; Al(s) 1.33 2.26 0.03; Al(s) -1.46 -2.09 0.04; Al(s) -1.43 2.26 0.07; Al(s) 1.34 -2.03 0.08"}, "run_times": ["a search for a fragment's poses with the learned potential PET-MAD (89 atoms): 322 s on 16 vCPUs (AMD EPYC).", "relaxations with a learned potential, and not DFT (89 atoms): 11 s on one shared H100.", "rev-vdW-DF2 relaxation of a slab, 6 runs (84 to 89 atoms): 22 to 181 s each on 16 vCPUs (AMD EPYC, Intel Xeon).", "rev-vdW-DF2 single point on a slab, with a search for lower electronic states, 3 runs (84 to 89 atoms): 16 to 228 s each on 16 vCPUs (AMD EPYC).", "r²SCAN+rVV10 single point on a slab, with a search for lower electronic states, 2 runs (84 to 89 atoms): 87 to 117 s each on 16 vCPUs (AMD EPYC).", "optB88-vdW single point on a slab, with a search for lower electronic states, 2 runs (84 to 89 atoms): 23 to 182 s each on 16 vCPUs (AMD EPYC, Intel Xeon).", "RPBE single point on a slab, with a search for lower electronic states, 2 runs (84 to 89 atoms): 21 to 58 s each on 16 vCPUs (AMD EPYC, Intel Xeon).", "rev-vdW-DF2 force constants of an adsorbate by finite differences in the DFT code (89 atoms): 276 s on 16 vCPUs (AMD EPYC)."]}